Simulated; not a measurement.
{"formula": "Bi2InRhO6", "space_group": "P2_1/c", "property": "spin–orbit splittings at the band edges", "method": {"name": "r²SCAN with spin–orbit coupling", "program": "dft", "known_error": "In our tests on 11 semiconductors with no atom heavier than tellurium, r²SCAN's split-off energies were typically 5% under the measured ones (in Carrier and Wei, arXiv:cond-mat/0403409), while its gaps are usually too narrow, and its spin splittings have had only one test against measurement (Sakano et al., arXiv:1205.3005)."}, "notes": ["The bands, and so the gap, were made self-consistent with spin–orbit coupling, with no atom moved.", "The crystal has an inversion, which with time reversal keeps every level twofold, so no band's spins are split.", "Coordinates of k are in the reciprocal axes of the conventional cell.", "The remaining notes are on the crystal's structure and ground state.", "The gap of an oxide of Zn, Cd, In or tetravalent Sn in r²SCAN is often half the real one."], "structure": {"cell": {"a": 5.552, "b": 5.931, "c": 9.597, "beta": 123.67}, "sites": [["Bi", "4e", 0.2384, 0.062, 0.7284], ["In", "2a", 0, 0, 0], ["Rh", "2d", 0.5, 0, 0.5], ["O", "4e", 0.1496, 0.0494, 0.2599], ["O", "4e", 0.2007, 0.6708, 0.024], ["O", "4e", 0.3653, 0.2222, 0.0715]], "relaxed_in": "r²SCAN", "starting_structure": "a calculated one from the Alexandria database"}, "values": {"r²SCAN_gap_without_the_coupling_eV": 1.24, "r²SCAN_gap_with_the_coupling_eV": 1.16, "valence_top_at": "zone-boundary point k = (0.5, 0.5, −0.5)", "conduction_bottom_at": "near k = (0.06, 0, −0.02)", "valence_spin_splitting_meV": 0, "valence_spin_splitting_coefficient_α_eV_Å": 0, "conduction_spin_splitting_meV": 0, "conduction_spin_splitting_coefficient_α_eV_Å": 0}, "ground_state": {"method": "r²SCAN", "program": "dft", "energy_above_hull_meV_per_atom": 45, "magnetic_order": "none"}, "notes_on_the_results": {"notes": ["Without the coupling, neither edge is a threefold level that lies clear of the other bands, so no split-off energy is given."]}, "run_times": {"this_property": ["r²SCAN+SOC single point with band energies (20 atoms, 36 k-points, with a search for the band edges over many further k-points): 17 s on 16 vCPUs (AMD EPYC)."]}}